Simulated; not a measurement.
{"formula": "SrTeSe2", "space_group": "P1", "property": "electric field gradients and quadrupole couplings", "method": {"name": "r²SCAN+rVV10", "program": "dft", "known_error": "In our tests on 74 crystals, 83 quadrupole couplings of various elements lay typically 10% from the measured ones, and within 25% four times in five, though small ones can be far off."}, "notes": ["The gradients are for atoms at rest. Vzz is the tensor's principal value of largest size. A coupling is the size of eQVzz/h, for the isotope's tabulated quadrupole moment Q (Stone, IAEA, INDC(NDS)-0833, 2021). A site's number counts its element's sites in the structure's order.", "Spin–orbit coupling is left out, which can move the gradients at and beside Te. In our tests it moved some heavy elements' by next to nothing, and Bi's in Bi₂Se₃ by over half.", "The remaining notes are on the crystal's structure and ground state.", "Without spin–orbit coupling, a narrow gap in r²SCAN+rVV10 of a compound of Sb, Te, Hg or Tl can be too wide as well as too narrow."], "caution": "Some of these results are doubtful; see the notes after them.", "structure": {"cell": {"a": 4.307, "b": 7.405, "c": 7.822, "alpha": 89.13, "beta": 72.47, "gamma": 85.74}, "sites": [["Sr", "1a", 0, 0, 0], ["Sr", "1a", 0.1946, 0.4935, 0.5734], ["Te", "1a", 0.5995, 0.043, 0.5401], ["Te", "1a", 0.7238, 0.5649, 0.0731], ["Se", "1a", 0.3673, 0.8219, 0.2735], ["Se", "1a", 0.5665, 0.7564, 0.7433], ["Se", "1a", 0.5929, 0.2614, 0.8081], ["Se", "1a", 0.8794, 0.3356, 0.2922]], "relaxed_in": "r²SCAN+rVV10", "starting_structure": "a calculated one from the Alexandria database"}, "values": {"sites": {"Sr1": {"Vzz_1e21_V_per_m2": -2.47, "asymmetry": 0.92, "Vzz_axis": "at 42° to its shortest bond (to Se)", "isotope": "87Sr", "quadrupole_coupling_size_MHz": 18.2, "highest_NQR_line_MHz": 2.82}, "Sr2": {"Vzz_1e21_V_per_m2": 2.22, "asymmetry": 0.84, "Vzz_axis": "towards a neighbouring Se", "isotope": "87Sr", "quadrupole_coupling_size_MHz": 16.4, "highest_NQR_line_MHz": 2.57}, "Te1": {"Vzz_1e21_V_per_m2": -90.7, "asymmetry": 0.14}, "Te2": {"Vzz_1e21_V_per_m2": -92.3, "asymmetry": 0.24}, "Se1": {"Vzz_1e21_V_per_m2": 46.5, "asymmetry": 0.07}, "Se2": {"Vzz_1e21_V_per_m2": 38.7, "asymmetry": 0.17}, "Se3": {"Vzz_1e21_V_per_m2": 38.8, "asymmetry": 0.07}, "Se4": {"Vzz_1e21_V_per_m2": 42.6, "asymmetry": 0.08}}}, "ground_state": {"method": "r²SCAN+rVV10", "program": "dft", "energy_above_hull_meV_per_atom": 68, "magnetic_order": "none"}, "notes_on_the_results": {"notes": ["Where the asymmetry is near 1, Vzz's sign and axis say little."]}, "run_times": {"this_property": ["r²SCAN+rVV10 single point with electric field gradients (8 atoms, 168 k-points): 14 s on 16 vCPUs (AMD EPYC)."]}}